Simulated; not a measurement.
{"formula": "Nb2O2(Se2O5)(SeO3)2", "space_group": "Pc", "property": "effective masses", "method": {"name": "r²SCAN without spin–orbit coupling or phonons, as the bare bands' conductivity masses, averaged over each edge's carriers at 300 K", "program": "The DFT code and BoltzTraP2 26.3.1", "known_error": "We have no test on bands as narrow as its holes', whose masses depend strongly on the functional, and whose real carriers often hop as small polarons, while in our tests the electrons' masses of 12 semiconductors were 8% off HSE06's."}, "notes": ["A carrier's mass is the harmonic mean over directions.", "The distance to the next band is the least at one k-point, among the states within 0.1 eV of the edge.", "Values are capped at 50 mₑ. A heavier mass is only rough, and the interpolation's noise can make it far too light.", "Coordinates of k are in the reciprocal axes of the conventional cell.", "The remaining notes are on the crystal's structure and ground state.", "The gap in r²SCAN is typically 20 to 30% too narrow, by our tests."], "values": {"electron_mass_mₑ": 1.9, "electron_masses_by_direction_mₑ": {"at 3° from c": 0.78, "along b": 5.5, "at 3° from the normal to the bc plane": 6.8}, "electron_density_of_states_mass_mₑ": 2.3, "effective_density_of_conduction_states_at_300_K_per_cm3": 8.8e+19, "conduction_bottom_at": "zone-boundary point k = (0, 0.5, 0)", "distance_to_the_next_conduction_band_eV": 0.08, "hole_mass_mₑ": 3.1, "hole_masses_by_direction_mₑ": {"along c": 1.2, "along b": 9.4, "normal to the bc plane": "over 50"}, "hole_density_of_states_mass_mₑ": 4.1, "effective_density_of_valence_states_at_300_K_per_cm3": 2.1e+20, "valence_top_at": "zone-boundary point k = (0.5, 0.5, 0)", "distance_to_the_next_valence_band_eV": 0.13}, "structure": {"cell": {"a": 11.461, "b": 6.724, "c": 7.59, "beta": 108.95}, "sites": [["Nb", "2a", 0, 0.0043, 0], ["Nb", "2a", 0.3496, 0.4932, 0.8893], ["Se", "2a", 0.0126, 0.4442, 0.7393], ["Se", "2a", 0.336, 0.0567, 0.1524], ["Se", "2a", 0.6613, 0.4824, 0.4333], ["Se", "2a", 0.6739, 0.0709, 0.7794], ["O", "2a", 0.0034, 0.0781, 0.2282], ["O", "2a", 0.011, 0.2871, 0.5592], ["O", "2a", 0.168, 0.4784, 0.8323], ["O", "2a", 0.1828, 0.0144, 0.0538], ["O", "2a", 0.3327, 0.2156, 0.3279], ["O", "2a", 0.3552, 0.4212, 0.6647], ["O", "2a", 0.3595, 0.2133, 0.9899], ["O", "2a", 0.5305, 0.4727, 0.5034], ["O", "2a", 0.5879, 0.0995, 0.3288], ["O", "2a", 0.6775, 0.246, 0.964], ["O", "2a", 0.7669, 0.4157, 0.626], ["O", "2a", 0.8205, 0.0212, 0.3891], ["O", "2a", 0.9921, 0.287, 0.9028]], "relaxed_in": "r²SCAN", "starting_structure": "a calculated one from the Materials Project"}, "ground_state": {"method": "r²SCAN", "program": "dft", "energy_above_hull_meV_per_atom": 0, "magnetic_order": "none"}, "notes_on_the_results": {"notes": ["Holes, whose edge lies at the zone-boundary point k = (0.5, 0.5, 0): 1.18 mₑ along c, 9.36 along b and 69 normal to the bc plane, with a harmonic mean of 3.10. Their density-of-states mass, with all bands and valleys, is 4.10 mₑ. At the edge's own wavevector, the next band lies 0.34 eV lower. Among the states within 0.1 eV of the edge, that vertical distance falls to about 0.13 eV."]}, "run_times": {"this_property": ["r²SCAN single point with band energies, 5 runs (38 atoms, 18 k-points): from 31 s (bands at 33 k-points) to 2.8 min (bands at 320 k-points) on 16 vCPUs (AMD EPYC), summing to 10 min.", "BoltzTraP2, band interpolation and Boltzmann transport (38 atoms, 10 bands, 477 irreducible k-points): 4 s on 4 vCPUs (AMD EPYC).", "Together these used 2.7 vCPU-hours."]}}